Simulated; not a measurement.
{"formula": "Sn6As2Te3Se", "space_group": "C2/m", "property": "Bader charges", "method": {"name": "r²SCAN+rVV10, with Bader's analysis of the density", "program": "our DFT code", "known_error": "In our tests on over 100 crystals, our DFT code's and VASP's mean charges of an element differed by 0.01 e in the median, and by about 0.3 e at most, in perchlorates, where our DFT code's match a calculation with all the electrons."}, "notes": ["Sites are numbered by element in the order of the structure's list, and are given only where an element's atoms differ by 0.05 e or more.", "A Bader charge is not an oxidation state: in a salt it's usually smaller, and in an alloy it also counts how the atoms share the space.", "Our own script averages the atoms' charges, and gives any maximum of the density on a bond between two like atoms of a non-metal or metalloid to those atoms.", "Electrons between the atoms, as in an electride, count as an atom's unless the density has a maximum there.", "The values leave out spin–orbit coupling."], "structure": {"cell": {"a": 18.783, "b": 4.262, "c": 8.569, "beta": 104.05}, "sites": [["Sn", "4i", 0.1662, 0, 0.6018], ["Sn", "4i", 0.1737, 0, 0.0662], ["Sn", "4i", 0.4918, 0, 0.2559], ["As", "4i", 0.3333, 0, 0.1655], ["Te", "2a", 0, 0, 0], ["Te", "4i", 0.3338, 0, 0.6655], ["Se", "2c", 0, 0, 0.5]], "relaxed_in": "r²SCAN+rVV10", "starting_structure": "a calculated one from the Alexandria database"}, "values": {"mean_charges_e": {"Sn": 0.73, "As": -0.8, "Te": -0.63, "Se": -0.87}, "charges_of_unlike_sites_e": {"Sn1": 0.73, "Sn2": 0.69, "Sn3": 0.77}, "mean_basin_volumes_Å3": {"Sn": 23.8, "As": 27.4, "Te": 35.2, "Se": 29.2}}, "ground_state": {"method": "r²SCAN+rVV10", "program": "our DFT code", "energy_above_hull_meV_per_atom": 41, "magnetic_order": "none"}, "run_times": {"this_property": ["Our DFT code, r²SCAN+rVV10 single point with Bader charges (12 atoms, 288 k-points): 46 s on 16 vCPUs (Intel Xeon)."]}}